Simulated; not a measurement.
{"formula": "RbAg2PS4", "space_group": "I-42m", "property": "electric field gradients and quadrupole couplings", "method": {"name": "r²SCAN+rVV10", "program": "dft", "known_error": "In our tests on 74 crystals, 83 quadrupole couplings of various elements lay typically 10% from the measured ones, and within 25% four times in five, though small ones can be far off."}, "notes": ["The gradients are for atoms at rest. Vzz is the tensor's principal value of largest size. A coupling is the size of eQVzz/h, for the isotope's tabulated quadrupole moment Q (Stone, IAEA, INDC(NDS)-0833, 2021).", "The remaining notes are on the crystal's structure and ground state.", "r²SCAN+rVV10 puts Cu's and Ag's filled d levels too high, so such a compound's gap is typically 0.6 to 1.1 eV too narrow, and can close."], "caution": "The crystal's structure or ground state is in some doubt; see the notes after the results.", "structure": {"cell": {"a": 6.655, "c": 8.224}, "sites": [["Rb", "2a", 0, 0, 0], ["Ag", "4d", 0, 0.5, 0.25], ["P", "2b", 0, 0, 0.5], ["S", "8i", 0.1805, 0.1805, 0.3597]], "relaxed_in": "r²SCAN+rVV10", "starting_structure": "a calculated one from the Alexandria database"}, "values": {"sites": {"Rb": {"Vzz_1e21_V_per_m2": 0.47, "asymmetry": 0.0, "Vzz_axis": "along c", "isotope": "87Rb", "quadrupole_coupling_size_MHz": 1.53, "highest_NQR_line_MHz": 0.763}, "Ag": {"Vzz_1e21_V_per_m2": 8.31, "asymmetry": 0.0}, "P": {"Vzz_1e21_V_per_m2": 0.48, "asymmetry": 0.0}, "S": {"Vzz_1e21_V_per_m2": 18.2, "asymmetry": 0.56, "isotope": "33S", "quadrupole_coupling_size_MHz": 30.5, "highest_NQR_line_MHz": 16.0}}}, "ground_state": {"method": "r²SCAN+rVV10", "program": "dft", "energy_above_hull_meV_per_atom": 0, "magnetic_order": "none"}, "notes_on_the_results": {"notes": ["The remaining notes are on the crystal's structure and ground state.", "The crystal's relaxation moved far from the starting structure.", "The crystal's relaxation began in space group I222 with 8 atoms in the primitive cell, and ended within 0.03 Å of the higher symmetry of space group I-42m."]}, "run_times": {"this_property": ["r²SCAN+rVV10 single point with electric field gradients (8 atoms, 192 k-points): 20 s on 4 vCPUs (Intel Xeon)."]}}